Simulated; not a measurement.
{"formula": "EuGeBr4", "space_group": "C2", "property": "refractive index and optical absorption", "method": {"name": "r²SCAN+rVV10 by independent particles, moved to HSE06's gap, without excitons, local fields, phonons or spin–orbit coupling", "program": "dft", "known_error": "We have no test on magnets, and in our tests on 54 other crystals with direct gaps over 1.2 eV, it missed the refractive index measured below the gap by 3% on average."}, "notes": ["The onsets share the error of HSE06's gap. In our tests on three rock-salt chalcogenides of divalent europium, HSE06's gap was 1 to 1.5 eV narrower than the measured one, and we have no test on its other compounds.", "Coordinates of k are in the reciprocal axes of the conventional cell.", "The remaining notes are on the crystal's structure and ground state.", "r²SCAN can make the volume of a compound of divalent Eu 5% too small.", "Going by its formulas, the lowest mixture of competing phases holds more trivalent Eu than the crystal does. r²SCAN binds that ion too weakly, and so puts the crystal too low against that mixture, by up to about 50 meV per atom.", "r²SCAN puts europium's filled 4f states too high, so the real gap may be much wider than r²SCAN's.", "r²SCAN+rVV10 can choose the wrong magnetic order, or give one to a crystal that really has none."], "caution": "Some of these results are doubtful; see the notes after them.", "structure": {"cell": {"a": 14.256, "b": 4.373, "c": 7.292, "beta": 119.72}, "sites": [["Eu", "2a", 0, 0, 0], ["Ge", "2b", 0, 0.5412, 0.5], ["Br", "4c", 0.1276, 0.5023, 0.9445], ["Br", "4c", 0.1288, 0.9344, 0.4758]], "relaxed_in": "r²SCAN+rVV10", "starting_structure": "a calculated one from the Alexandria database"}, "values": {"refractive_index_at_long_wavelengths": 1.96, "electronic_permittivity": 3.82, "refractive_index_at_589_nm": 2.02, "refractive_index_at_589_nm_by_polarisation": {"nearly perpendicular to the bc plane": 1.96, "along b": 2.03, "at 9° from c": 2.07}, "birefringence_at_long_wavelengths": 0.088, "birefringence_at_589_nm": 0.113, "abbe_number": null, "onset_of_direct_absorption_at_1_per_μm_eV": 2.71, "onset_above_band_gap_eV": 0.22, "onset_of_direct_absorption_at_10_per_μm_eV": 5.79, "direct_absorption_at_589_nm_per_μm": 0, "efficiency_of_an_ideal_solar_cell_0.5_μm_thick_by_direct_absorption_percent": 7.4}, "ground_state": {"method": "r²SCAN+rVV10", "program": "dft", "energy_above_hull_meV_per_atom": 48, "magnetic_order": "ferromagnetic", "kind_of_order_is_decided_in_this_method": false}, "notes_on_the_results": {"notes": ["Every transition is moved up by 1.96 eV, which makes the least direct gap 2.51 eV, as in HSE06. The band gap in HSE06 is 2.49 eV, and without phonons nothing is absorbed between the two.", "The transition across r²SCAN+rVV10's least direct gap, at the zone-boundary point k = (1, 0, 0), is forbidden or nearly so: its Kane energy 2|p|²/m is under 0.01 eV. No transition at that point up to 3.0 eV higher has a mean Kane energy of 1 eV.", "Some polarisation reaches 1 per μm at 2.65 eV, and at 3.30 eV all of them do, a spread of 0.64 eV. The first polarisation lies at 8° from c and the last perpendicular to the bc plane, 80° apart.", "Up to 10 eV, the mean ε₂, smoothed by 0.1 eV, has peaks of 0.84 at 3.6 eV, 6.7 at 6.4 eV and 7.0 at 7.7 eV.", "The mean index rises by 0.0707 from 656 to 486 nm, for an Abbe number of 14.4, which doesn't count, since the crystal absorbs at or near those wavelengths.", "Sunlight (AM1.5G) offers 6.3 mA/cm² above the band gap of 2.49 eV, of which a film 500 nm thick on a mirror, with no reflection at its front, absorbs 3.7. With only the radiative loss of a perfect absorber with that gap, a film's efficiency would be 7.4%. That is as uncertain as the absorption near the edge.", "The shift exceeds the gap that it corrects, so the strength of the absorption near the edge is uncertain. Where that absorption is strong, the index is uncertain too, even at long wavelengths. In a magnet one shift for all transitions is crude, and those within an ion's own shell, which colour many such crystals, are missing. Local fields would lower the index and the absorption most for light polarised perpendicular to its layers. In our tests on four layered semiconductors, that index less the one within the layers was 0.2 to 0.6 too high, so a large birefringence may be half the real one, and a small one many times too small or of the wrong sign. r²SCAN+rVV10 misplaces the f levels of Eu, so the transitions from or to them are unreliable.", "The remaining notes are on the crystal's structure and ground state.", "The magnetic order is undecided, since the lowest states are too close to rank with confidence."]}, "run_times": {"this_property": ["HSE06 single point with band energies (6 atoms, 45 k-points, bands at 6 k-points, spin-polarised): 26 s on 16 vCPUs (Intel Xeon).", "r²SCAN+rVV10 single point with independent-particle optics (6 atoms, 200 k-points, 100-point k-mesh for the optics, 80 bands, k·p interpolation between the k-points, spin-polarised): 51 s on 16 vCPUs (Intel Xeon).", "r²SCAN+rVV10 single point with independent-particle optics (6 atoms, 200 k-points, 1 k-point for the optics, 23 empty bands, spin-polarised): 60 s on 16 vCPUs (Intel Xeon).", "Together these used 37 vCPU-minutes."]}}